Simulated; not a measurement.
{"material": "AgMg(110) on C(001) (diamond structure)", "family": "metal films on covalent crystals", "design": {"metal": "AgMg(110)", "substrate": "diamond(001)"}, "interface": "AgMg(110) on C(001) (diamond structure)", "metal_structure": "caesium chloride", "model": "A clean film on a clean face, at 0 K. It is strained to a common cell with at least six of its atoms to a layer, and never to a smaller one or a multiple of that, even where the two lattices match, so it usually meets the face at many different sites. The work of adhesion is the work to part them, or twice the metal's surface energy if that is less. The contact angle follows from it by the Young–Dupré equation.", "method": "r²SCAN+rVV10 with PAW at 450 eV, in the DFT code. The learned potential PET-MAD searched for the face's reconstruction and the film's placing, and DFT relaxed the lowest that it found, with the ceramic's lower half held and the film's outer layers rigid. There is no dipole correction. Each material's crystal and surface energy, and an insulator's band edges, were calculated once beforehand, and aren't among this design's timed runs.", "check_against_measurements": {"summary": "This method failed its check. The work of adhesion was compared with published wetting, mostly read at second hand. Nearly all is of liquid drops, whose works were divided by 0.78, the median ratio of the liquids' measured tensions to the calculated surface energies. On 27 pairs, changes were 0.65 J/m² off, where 0.45 was allowed and predicting none gives 0.61, and the values were 0.7 J/m² too high on average, perhaps because the measured faces were oxidised. Changes of metal on one crystal were 0.44 off, against 0.70, and changes of crystal 0.92, against 0.36. The angle was not scored, and the height and the barrier are unchecked. Only six of the listed crystals were compared, and no film of Sb, Bi or a compound.", "properties": {}}, "warnings": ["The film is perfectly ordered, and none of its elements is let gather at a face. Its contact angle is only formal."], "caution": "Some of these results are doubtful; see the notes after them.", "work_of_adhesion_J_per_m2": 2.18, "work_to_part_J_per_m2": 2.4, "work_to_part_before_sides_relax_J_per_m2": 4.13, "work_to_part_by_PET_MAD_J_per_m2": 1.56, "given_back_as_sides_relax_J_per_m2": {"film": 0.27, "ceramic": 1.47}, "contact_angle_degrees": 0, "metal_surface_energy_J_per_m2": 1.09, "ceramic_surface_energy_mean_of_both_faces_J_per_m2": 5.57, "first_layer_above_highest_ceramic_atom_angstrom": 1.77, "first_layer_to_nearest_ceramic_atom": {"Ag–C": {"least_angstrom": 2.24, "mean_angstrom": 2.33, "film_atoms": 5, "film_atoms_near_the_least": 5, "near_means_within_angstrom": 0.35}, "Mg–C": {"least_angstrom": 2.14, "mean_angstrom": 2.25, "film_atoms": 5, "film_atoms_near_the_least": 5, "near_means_within_angstrom": 0.35}}, "in_the_top_angstrom_of_a_cell_of_the_bare_face": "4 C", "area_angstrom2": 76.0, "film_principal_strains": [0.0267, -0.032], "angle_as_laid_between_film_shortest_in_plane_bond_and_face_shortest_repeat_degrees": 10.3, "k_mesh": [5, 2, 1], "electron_barrier_with_HSE06_edges_eV": 4.46, "ceramic_HSE06_gap_on_its_mesh_eV": 5.34, "barrier_range_over_the_middle_atoms_eV": 0.48, "barrier_definition": "The bulk's HSE06 conduction edge, lined up on the electrostatic potential at the slab's middle atoms, less the slab's r²SCAN+rVV10 Fermi level. The range is the span of those atoms' line-ups. That span is between single sites of a thin, relaxed slab, and isn't the mean's error. In 173 test designs the innermost atoms alone moved the mean by at most about 0.25 eV.", "bulk_HSE06_and_r2SCAN_edges_seconds_on_16_CPUs": 7, "crystals": ["AgMg is indexed in Pm-3m, with a = 3.288 Å, as DFT relaxed it. It started from the Crystallography Open Database's entry 1509456, which PET-MAD relaxed first."], "structure_relaxed_by_PET_MAD": {"cell_angstrom": [[5.032, 2.516, 0.0], [-5.032, 12.58, 0.0], [0.0, 0.0, 27.703]], "elements": ["C", "C", "C", "C", "C", "C", "C", "C", "C", "C", "C", "C", "C", "C", "C", "C", "C", "C", "C", "C", "C", "C", "C", "C", "C", "C", "C", "C", "C", "C", "C", "C", "C", "C", "C", "C", "C", "C", "C", "C", "C", "C", "C", "C", "C", "C", "C", "C", "C", "C", "C", "C", "C", "C", "C", "C", "C", "C", "C", "C", "C", "C", "C", "C", "C", "C", "C", "C", "C", "C", "C", "C", "C", "C", "C", "C", "C", "C", "C", "C", "C", "C", "C", "C", "C", "C", "C", "C", "C", "C", "C", "C", "C", "C", "C", "C", "C", "C", "C", "C", "C", "C", "C", "C", "C", "C", "C", "C", "C", "C", "C", "C", "C", "C", "C", "C", "C", "C", "C", "C", "Mg", "Mg", "Mg", "Mg", "Mg", "Ag", "Ag", "Ag", "Ag", "Ag", "Mg", "Mg", "Mg", "Mg", "Mg", "Ag", "Ag", "Ag", "Ag", "Ag", "Mg", "Mg", "Mg", "Mg", "Mg", "Ag", "Ag", "Ag", "Ag", "Ag", "Mg", "Mg", "Mg", "Mg", "Mg", "Ag", "Ag", "Ag", "Ag", "Ag"], "positions_angstrom": [[0.687, 1.26, 5.5], [0.687, 3.776, 5.5], [0.687, 6.292, 5.5], [0.687, 8.807, 5.5], [0.687, 11.323, 5.5], [-4.344, 11.323, 5.5], [-0.688, 13.839, 5.5], [4.344, 3.776, 5.5], [-0.688, 3.776, 5.5], [-0.688, 6.292, 5.5], [-0.688, 8.808, 5.5], [-0.688, 11.323, 5.5], [-3.866, 12.581, 6.179], [1.165, 2.517, 6.179], [1.165, 5.033, 6.179], [1.165, 7.549, 6.179], [1.165, 10.065, 6.179], [-3.866, 10.065, 6.179], [-1.166, 12.581, 6.179], [3.866, 2.518, 6.179], [3.866, 5.034, 6.179], [-1.166, 5.034, 6.179], [-1.166, 7.549, 6.179], [-1.166, 10.065, 6.179], [-0.0, 0.001, 7.237], [-0.0, 2.517, 7.237], [-0.0, 5.033, 7.237], [-0.0, 7.549, 7.237], [-0.0, 10.065, 7.237], [-0.0, 12.581, 7.237], [-2.516, 12.581, 6.983], [2.516, 2.517, 6.983], [2.516, 5.033, 6.983], [2.516, 7.549, 6.983], [-2.516, 7.549, 6.983], [-2.516, 10.065, 6.983], [2.516, 1.259, 7.928], [2.516, 3.775, 7.928], [2.516, 6.291, 7.928], [-2.516, 6.291, 7.928], [-2.516, 8.806, 7.928], [-2.516, 11.322, 7.928], [-0.0, 1.259, 8.072], [-0.0, 3.775, 8.072], [-0.0, 6.291, 8.072], [-0.0, 8.807, 8.072], [-0.0, 11.323, 8.072], [-0.0, 13.838, 8.072], [1.258, 1.258, 8.896], [1.258, 3.774, 8.896], [1.258, 6.29, 8.896], [1.258, 8.806, 8.896], [1.258, 11.322, 8.896], [-3.774, 11.322, 8.896], [-1.258, 13.838, 8.896], [3.774, 3.774, 8.896], [-1.258, 3.774, 8.896], [-1.258, 6.29, 8.896], [-1.258, 8.806, 8.896], [-1.258, 11.322, 8.896], [-3.752, 12.579, 9.784], [1.282, 2.516, 9.782], [1.28, 5.032, 9.785], [1.28, 7.549, 9.786], [1.278, 10.063, 9.79], [-3.752, 10.064, 9.786], [-1.282, 12.58, 9.784], [3.75, 2.516, 9.782], [3.751, 5.031, 9.782], [-1.282, 5.033, 9.784], [-1.282, 7.549, 9.786], [-1.282, 10.062, 9.788], [-0.002, -0.001, 10.614], [0.001, 2.514, 10.612], [-0.003, 5.034, 10.618], [-0.002, 7.55, 10.618], [-0.004, 10.064, 10.626], [-0.004, 12.581, 10.617], [-2.516, 12.581, 10.734], [2.517, 2.517, 10.733], [2.518, 5.029, 10.734], [2.516, 7.549, 10.737], [-2.517, 7.547, 10.742], [-2.517, 10.063, 10.738], [2.515, 1.264, 11.662], [2.52, 3.772, 11.665], [2.517, 6.286, 11.656], [-2.515, 6.292, 11.673], [-2.521, 8.805, 11.672], [-2.519, 11.322, 11.66], [-0.004, 13.84, 11.462], [0.002, 1.254, 11.452], [0.005, 3.772, 11.454], [-0.004, 6.298, 11.461], [-0.002, 8.801, 11.474], [-0.008, 11.33, 11.465], [1.165, 1.262, 12.463], [1.166, 3.767, 12.473], [1.163, 6.292, 12.467], [1.168, 8.796, 12.492], [1.153, 11.328, 12.484], [-3.872, 11.319, 12.463], [-1.174, 13.845, 12.485], [3.878, 3.773, 12.47], [-1.16, 3.765, 12.469], [-1.161, 6.293, 12.487], [-1.17, 8.795, 12.496], [-1.172, 11.334, 12.478], [-4.206, 12.576, 13.254], [0.8, 2.512, 13.254], [0.777, 5.031, 13.245], [0.858, 7.532, 13.279], [0.756, 10.066, 13.249], [0.818, 12.588, 13.292], [-0.842, 12.586, 13.284], [4.255, 2.53, 13.272], [-0.781, 2.501, 13.266], [-0.774, 5.033, 13.255], [-0.828, 7.536, 13.312], [-0.796, 10.071, 13.264], [1.539, 2.458, 15.256], [-0.143, 13.811, 15.079], [0.395, 8.039, 15.296], [2.888, 6.477, 14.714], [-2.614, 9.583, 14.866], [0.61, 5.089, 15.47], [3.847, 3.905, 15.352], [-0.077, 10.679, 15.449], [-2.056, 6.922, 15.259], [-2.583, 12.469, 15.063], [2.339, 4.446, 17.612], [0.575, 0.528, 17.556], [1.435, 9.989, 17.628], [-0.644, 6.062, 17.661], [-1.598, 11.592, 17.588], [-0.238, 3.236, 17.482], [3.146, 1.763, 17.414], [-1.172, 8.84, 17.517], [1.962, 7.205, 17.418], [0.968, 12.774, 17.458], [1.428, 2.497, 19.879], [-0.585, 13.567, 19.879], [0.421, 8.032, 19.879], [3.441, 6.523, 19.879], [-2.598, 9.542, 19.879], [0.925, 5.265, 19.879], [3.944, 3.755, 19.879], [-0.082, 10.8, 19.879], [-2.094, 6.774, 19.879], [-3.101, 12.31, 19.879], [2.434, 4.51, 22.203], [0.422, 0.485, 22.203], [1.428, 10.045, 22.203], [-0.585, 6.02, 22.203], [-1.591, 11.555, 22.203], [-0.082, 3.252, 22.203], [2.937, 1.743, 22.203], [-1.088, 8.787, 22.203], [1.931, 7.278, 22.203], [0.925, 12.813, 22.203]]}, "structure_relaxed_by_DFT": {"cell_angstrom": [[5.032, 2.516, 0.0], [-5.032, 12.58, 0.0], [0.0, 0.0, 27.703]], "elements": ["C", "C", "C", "C", "C", "C", "C", "C", "C", "C", "C", "C", "C", "C", "C", "C", "C", "C", "C", "C", "C", "C", "C", "C", "C", "C", "C", "C", "C", "C", "C", "C", "C", "C", "C", "C", "C", "C", "C", "C", "C", "C", "C", "C", "C", "C", "C", "C", "C", "C", "C", "C", "C", "C", "C", "C", "C", "C", "C", "C", "C", "C", "C", "C", "C", "C", "C", "C", "C", "C", "C", "C", "C", "C", "C", "C", "C", "C", "C", "C", "C", "C", "C", "C", "C", "C", "C", "C", "C", "C", "C", "C", "C", "C", "C", "C", "C", "C", "C", "C", "C", "C", "C", "C", "C", "C", "C", "C", "C", "C", "C", "C", "C", "C", "C", "C", "C", "C", "C", "C", "Mg", "Mg", "Mg", "Mg", "Mg", "Ag", "Ag", "Ag", "Ag", "Ag", "Mg", "Mg", "Mg", "Mg", "Mg", "Ag", "Ag", "Ag", "Ag", "Ag", "Mg", "Mg", "Mg", "Mg", "Mg", "Ag", "Ag", "Ag", "Ag", "Ag", "Mg", "Mg", "Mg", "Mg", "Mg", "Ag", "Ag", "Ag", "Ag", "Ag"], "positions_angstrom": [[0.687, 1.26, 5.5], [0.687, 3.776, 5.5], [0.687, 6.292, 5.5], [0.687, 8.807, 5.5], [0.687, 11.323, 5.5], [-4.344, 11.323, 5.5], [-0.688, 13.839, 5.5], [4.344, 3.776, 5.5], [-0.688, 3.776, 5.5], [-0.688, 6.292, 5.5], [-0.688, 8.808, 5.5], [-0.688, 11.323, 5.5], [-3.866, 12.581, 6.179], [1.165, 2.517, 6.179], [1.165, 5.033, 6.179], [1.165, 7.549, 6.179], [1.165, 10.065, 6.179], [-3.866, 10.065, 6.179], [-1.166, 12.581, 6.179], [3.866, 2.518, 6.179], [3.866, 5.034, 6.179], [-1.166, 5.034, 6.179], [-1.166, 7.549, 6.179], [-1.166, 10.065, 6.179], [-0.0, 0.001, 7.237], [-0.0, 2.517, 7.237], [-0.0, 5.033, 7.237], [-0.0, 7.549, 7.237], [-0.0, 10.065, 7.237], [-0.0, 12.581, 7.237], [-2.516, 12.581, 6.983], [2.516, 2.517, 6.983], [2.516, 5.033, 6.983], [2.516, 7.549, 6.983], [-2.516, 7.549, 6.983], [-2.516, 10.065, 6.983], [2.516, 1.259, 7.928], [2.516, 3.775, 7.928], [2.516, 6.291, 7.928], [-2.516, 6.291, 7.928], [-2.516, 8.806, 7.928], [-2.516, 11.322, 7.928], [-0.0, 1.259, 8.072], [-0.0, 3.775, 8.072], [-0.0, 6.291, 8.072], [-0.0, 8.807, 8.072], [-0.0, 11.323, 8.072], [-0.0, 13.838, 8.072], [1.258, 1.258, 8.896], [1.258, 3.774, 8.896], [1.258, 6.29, 8.896], [1.258, 8.806, 8.896], [1.258, 11.322, 8.896], [-3.774, 11.322, 8.896], [-1.258, 13.838, 8.896], [3.774, 3.774, 8.896], [-1.258, 3.774, 8.896], [-1.258, 6.29, 8.896], [-1.258, 8.806, 8.896], [-1.258, 11.322, 8.896], [-3.751, 12.579, 9.784], [1.282, 2.515, 9.782], [1.281, 5.032, 9.782], [1.282, 7.55, 9.784], [1.281, 10.065, 9.789], [-3.75, 10.064, 9.786], [-1.282, 12.58, 9.785], [3.75, 2.515, 9.784], [3.751, 5.03, 9.782], [-1.282, 5.033, 9.783], [-1.281, 7.55, 9.785], [-1.281, 10.064, 9.788], [-0.001, -0.002, 10.619], [0.002, 2.511, 10.617], [-0.001, 5.034, 10.617], [0.001, 7.552, 10.619], [-0.001, 10.067, 10.628], [-0.0, 12.581, 10.622], [-2.518, 12.58, 10.734], [2.513, 2.514, 10.732], [2.516, 5.03, 10.729], [2.518, 7.552, 10.732], [-2.514, 7.55, 10.739], [-2.515, 10.064, 10.738], [2.511, 1.258, 11.66], [2.515, 3.772, 11.656], [2.518, 6.289, 11.646], [-2.511, 6.296, 11.668], [-2.515, 8.806, 11.67], [-2.518, 11.324, 11.663], [-0.003, 13.837, 11.47], [0.001, 1.25, 11.466], [0.004, 3.77, 11.457], [-0.003, 6.297, 11.462], [0.002, 8.805, 11.474], [-0.004, 11.331, 11.475], [1.164, 1.251, 12.48], [1.165, 3.77, 12.471], [1.167, 6.295, 12.453], [1.178, 8.804, 12.478], [1.166, 11.33, 12.484], [-3.866, 11.324, 12.467], [-1.177, 13.841, 12.462], [3.863, 3.768, 12.464], [-1.161, 3.769, 12.459], [-1.162, 6.298, 12.483], [-1.164, 8.8, 12.483], [-1.174, 11.335, 12.483], [-4.193, 12.577, 13.277], [0.797, 2.505, 13.28], [0.794, 5.032, 13.246], [0.867, 7.543, 13.283], [0.788, 10.068, 13.251], [0.838, 12.591, 13.307], [-0.858, 12.594, 13.286], [4.177, 2.516, 13.286], [-0.809, 2.505, 13.258], [-0.785, 5.036, 13.257], [-0.822, 7.548, 13.299], [-0.806, 10.072, 13.277], [2.415, 3.069, 14.728], [-0.06, 13.938, 15.038], [0.361, 8.179, 15.261], [2.568, 6.437, 14.482], [-2.47, 9.831, 14.818], [0.145, 5.072, 15.422], [4.629, 4.696, 15.441], [0.195, 10.838, 15.424], [-2.132, 7.071, 15.176], [-2.562, 12.677, 15.022], [2.585, 4.884, 17.38], [0.976, 0.921, 17.456], [1.687, 10.375, 17.592], [-0.279, 6.499, 17.661], [-1.26, 12.031, 17.496], [0.129, 3.603, 17.734], [3.481, 2.239, 17.391], [-0.948, 9.255, 17.55], [2.352, 7.637, 17.315], [1.297, 13.203, 17.458], [1.739, 2.919, 19.847], [-0.274, 13.989, 19.847], [0.732, 8.454, 19.847], [3.752, 6.944, 19.847], [-2.287, 9.964, 19.847], [1.236, 5.687, 19.848], [4.255, 4.177, 19.848], [0.229, 11.222, 19.848], [-1.784, 7.196, 19.848], [-2.79, 12.731, 19.848], [2.745, 4.932, 22.172], [0.732, 0.906, 22.172], [1.739, 10.467, 22.172], [-0.274, 6.441, 22.172], [-1.28, 11.976, 22.172], [0.229, 3.674, 22.172], [3.248, 2.164, 22.172], [-0.777, 9.209, 22.172], [2.242, 7.699, 22.172], [1.236, 13.234, 22.172]]}, "work_of_adhesion_is_capped": "The calculated work to part is larger than the metal's own work of cohesion, so the work of adhesion is the latter. The work to part is the interface's, and a margin of under about 0.1 J/m² doesn't settle which would break first.", "notes_on_the_results": {"warnings": ["The first layer's atoms have moved sideways against one another by 0.7 Å in rms, so that layer has turned or rearranged under the rest of the film, and the results are for that structure. In PET-MAD this placing takes 1.56 J/m² to part, against a median of 1.56 for all 16."]}, "run_times": ["search of a film's placings with PET-MAD (160 atoms): 117 s on 16 vCPUs (AMD EPYC).", "r²SCAN+rVV10 relaxation of a slab, 5 runs (40 to 160 atoms): 88 to 1,294 s each on 16 vCPUs (Intel Xeon).", "r²SCAN+rVV10 levels of a slab (160 atoms): 139 s on 16 vCPUs (Intel Xeon)."]}